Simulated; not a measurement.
{"what": "The passage of one Al atom through monolayer 1H-WS₂ with no defect.", "series": ["Metals through monolayer 1H-WS₂ with no defect (the metal changes)", "Al through openings in monolayer 1H-WS₂ (the opening changes)", "Al through sheets with no defect (the sheet changes)"], "method": "Plane-wave PAW DFT in our DFT code, with a smooth cutoff about 330 eV, Gaussian smearing of 0.01 eV, a dipole correction and a search for lower electronic states at each minimum and top. Structures, and every value that names no other method, are from r²SCAN+rVV10 on Γ alone, at its own lattice constant. The values of HSE06+rVV10, rev-vdW-DF2, RPBE are single points at those structures, and not their own minima or saddles. HSE06's rVV10 has our DFT code's own fitted damping. RPBE has no dispersion. Each value under energies includes the change that r²SCAN+rVV10 gave on a Γ-centred 3×3 k-mesh. The periodic cell is neutral, with one guest, and the sheet free-standing, with no substrate, metal film or field. Energies are static, with no zero-point or thermal terms, and with collinear spin and no spin–orbit coupling.", "search": "The learned potential PET-MAD-S 1.6 proposed the structures: it dropped the atom on up to ten spots of each face (or of one, where they're alike) and put it at 16 random places in the sheet, all within 2.4 Å of the cell's middle, and relaxed 10 ways through, of which 2 had their minima relaxed in DFT. The minima and tops given here were then relaxed in r²SCAN+rVV10, with every atom free and the cell fixed, the tops by a climbing elastic band. The atom was also dropped on any of the usual sites that those lacked in r²SCAN+rVV10 itself. The path is the lowest over all those hops, which may be joined through copies by symmetry. Hops that looked far lower than the highest weren't climbed. No path was tried on which the atom stays behind in place of one of the sheet's, so a lower route may exist.", "lab_check": "The barriers are unchecked, as we found no measured one for a metal's passage through a known opening. Against related measurements, mostly on supported sheets or bulk crystals, r²SCAN+rVV10 missed two of our marks. Taking a top under the free atom's energy plus 0.3 eV as passable, it gave 4 of 5 reported outcomes (3 of them inferred with DFT's help), but not the only one that was blocked, Au at bilayer silica. For K on graphene it gave a binding 46% (0.46 eV) stronger, and a height just over 7% lower, than those on graphite, against marks of 25% and 7%. It met our marks on 6 bond lengths in graphene's holes (1.2% off on average; 4 are EXAFS fits of N-doped carbon powders) and on adatoms' sites and magnetism (5 of 6 right, but not Co's site).", "known_errors": "The search can miss a lower path or minimum. A second one, with other random starts and twice the effort, moved 5 of 58 random cases' barriers by over 0.1 eV: one down by 0.4 eV (53%), and four up by 8 to 14%. Another learned potential led DFT to a barrier over 0.1 eV lower in 2 of 27 (by 4 to 5%), and to such a deeper minimum in 1 of 28 (by 7% of its binding). Cells about twice as large moved 10 barriers by 0.05 eV on average (1.5% of their mean, but 45% of the smallest), and their binding energies by up to 7%, though the cases that depend most on the k-mesh weren't among them. In 4 cases VASP, on the same structures, differed by up to 0.02 eV in the barrier (at most 8%) and up to 0.13 eV in the binding energy (29% of that one).", "definitions": "A minimum counts if the guest has pulled none of the sheet's atoms from its place, or else only where no other was found. A landing is the lowest such one that an atom dropped from that side relaxed into, which can lie within the sheet, or at which the proposed paths stopped at over 2.1 Å from the middle on that side, if the way from there has the same top. A barrier is the path's top over that landing, so it leaves out the energy to get away again afterwards. The binding energy is the free atom's and the empty sheet's, less that of the deepest minimum that counts, which needn't lie on the path. A height is over the sheet's middle plane, as that lies about the atom. The solid metal is fcc Al.", "empty_sheet": {"cell": "W27S54", "unstrained_lattice_constant_A": 3.17, "faces_are_alike": true, "widest_straight_channel_radius_to_the_nuclei_A": 1.83, "cell_moment_muB": {"r²SCAN+rVV10": 0.0, "HSE06+rVV10": 0.0, "rev-vdW-DF2": 0.0, "RPBE": 0.0}, "highest_filled_and_lowest_empty_level_from_the_upper_vacuum_eV": {"r²SCAN+rVV10": [-5.95, -3.98], "HSE06+rVV10": [-6.19, -3.83]}}, "free_atom_moment_muB": {"r²SCAN+rVV10": 1.0, "HSE06+rVV10": 1.0, "rev-vdW-DF2": 1.0, "RPBE": 1.0}, "energies": {"barrier_from_above_eV": {"r²SCAN+rVV10": 4.2, "HSE06+rVV10": 4.04, "rev-vdW-DF2": 4.56, "RPBE": 4.59}, "binding_energy_eV": {"r²SCAN+rVV10": 1.08, "HSE06+rVV10": 1.16, "rev-vdW-DF2": 1.04, "RPBE": 0.51}, "top_over_the_free_atom_eV": {"r²SCAN+rVV10": 3.12, "HSE06+rVV10": 2.88, "rev-vdW-DF2": 3.51, "RPBE": 4.09}, "deepest_minimum_over_the_solid_metal_eV": {"r²SCAN+rVV10": 2.65}, "top_over_the_solid_metal_eV": {"r²SCAN+rVV10": 6.85}}, "agreement": {"barrier_from_above": "The 4 functionals span 0.55 eV (13% of r²SCAN+rVV10's value), and agree on the sign.", "binding_energy": "The 4 functionals span 0.65 eV (60% of r²SCAN+rVV10's value), and agree on the sign.", "top_over_the_free_atom": "The 4 functionals span 1.21 eV (39% of r²SCAN+rVV10's value), and agree on the sign."}, "rates": {"about": "log₁₀ of the passages a second of an atom at the upper landing, by Arrhenius's law with an assumed, and not calculated, attempt frequency of 10¹³ per second. It leaves out getting away on the far side, and the atom's leaving by easier ways.", "at_100_C": {"r²SCAN+rVV10": -43.7, "HSE06+rVV10": -41.6, "rev-vdW-DF2": -48.6, "RPBE": -49.0, "spread_in_decades": 7.4}, "at_400_C": {"r²SCAN+rVV10": -18.4, "HSE06+rVV10": -17.2, "rev-vdW-DF2": -21.1, "RPBE": -21.4, "spread_in_decades": 4.1}}, "landing_from_above": {"height_A": 3.34, "nearest_neighbours_A": {"S": [2.59, 2.59, 2.59], "W": [3.34]}, "guest_hirshfeld_moment_muB": 0.0, "guest_bader_charge_e": 0.98, "largest_move_of_a_sheet_atom_A": 0.04, "cell_moment_muB": {"r²SCAN+rVV10": 1.0, "HSE06+rVV10": 1.0, "rev-vdW-DF2": 1.0, "RPBE": 1.0}, "about_the_moments": "On the finer k-mesh r²SCAN+rVV10 gives the cell 0.56 μB, so these moments, and the splitting of any levels, come partly from the coarser one.", "highest_filled_and_lowest_empty_level_from_the_upper_vacuum_eV": {"r²SCAN+rVV10": [-3.86, -3.79], "HSE06+rVV10": [-3.89, -3.63]}}, "top_of_the_path": {"height_A": 0.0, "nearest_neighbours_A": {"W": [2.27, 2.27, 2.32], "S": [2.35, 2.36, 2.42, 2.42, 2.42, 2.42]}, "guest_hirshfeld_moment_muB": 0.07, "guest_bader_charge_e": 2.33, "largest_move_of_a_sheet_atom_A": 0.47, "cell_moment_muB": {"r²SCAN+rVV10": 1.0, "HSE06+rVV10": 1.0, "rev-vdW-DF2": 1.0, "RPBE": 1.0}, "highest_filled_and_lowest_empty_level_from_the_upper_vacuum_eV": {"r²SCAN+rVV10": [-5.54, -5.29], "HSE06+rVV10": [-5.87, -5.15]}, "energy_of_bending_the_sheet_alone_eV": 5.1}, "path": {"about": "From above to below, in r²SCAN+rVV10, without the finer mesh. Energies count from the landing from above, and the images' include the smearing's entropy.", "steps": [{"minimum_eV": 0.0, "height_A": 3.34, "nearest_neighbours_A": {"S": [2.59, 2.59, 2.59], "W": [3.34]}}, {"hop": "climbed", "top_eV": 3.98, "images_height_A": [3.34, 3.52, 3.6, 3.44, 3.02, 2.45, 1.92, 1.46, 1.33], "images_eV": [0.0, 0.13, 0.21, 0.26, 0.71, 1.86, 3.1, 3.98, 3.97], "images_cell_moment_muB": [1.0, 1.0, 1.0, 1.0, 1.0, 1.0, 3.0, 1.0, 1.0]}, {"minimum_eV": 3.97, "height_A": 1.33, "nearest_neighbours_A": {"S": [2.12, 2.13, 2.15], "W": [2.54, 2.54, 2.55]}}, {"hop": "climbed", "top_eV": 4.26, "images_height_A": [1.33, 0.74, 0.0, -0.72, -1.46, -2.74, -3.32, -3.61, -3.34], "images_eV": [3.97, 4.13, 4.26, 4.14, 3.98, 1.1, 0.3, 0.18, 0.0], "images_cell_moment_muB": [1.0, 1.0, 1.0, 1.0, 1.0, 1.0, 1.0, 1.0, 1.0]}, {"minimum_eV": 0.0, "height_A": -3.34, "nearest_neighbours_A": {"S": [2.59, 2.59, 2.59], "W": [3.34]}}], "higher_paths_tops_eV": [4.35]}, "structures": {"about": "Cartesian positions in Å, from r²SCAN+rVV10, of the guest and of 24 of the sheet's atoms about its way.", "cell": [[14.265, 8.236, 0.0], [-14.265, 8.236, 0.0], [0.0, 0.0, 17.0]], "empty": ["W 4.76 -0.92 0.00", "W 3.17 1.83 0.00", "S 4.76 0.92 1.56", "S 4.76 0.92 -1.56", "W 0.00 1.83 0.00", "S 1.59 0.92 1.56", "S 1.59 0.92 -1.56", "S 0.00 3.66 1.56", "S 0.00 3.66 -1.56", "W 1.59 4.58 0.00", "S 3.17 3.66 1.56", "S 3.17 3.66 -1.56", "W 0.00 -3.66 0.00", "W -1.58 -0.92 0.00", "S 0.00 -1.83 1.56", "S 0.00 -1.83 -1.56", "W 1.59 -0.92 0.00", "S 3.17 -1.83 1.56", "S 3.17 -1.83 -1.56", "S -3.17 -1.83 1.56", "S -3.17 -1.83 -1.56", "W -3.17 1.83 0.00", "S -1.58 0.92 1.56", "S -1.58 0.92 -1.56"], "landing_from_above": ["Al 0.00 1.83 3.36", "W 4.75 -0.91 0.00", "W 3.18 1.85 0.01", "S 4.77 0.92 1.56", "S 4.75 0.92 -1.56", "W 0.00 1.83 0.03", "S 1.62 0.89 1.58", "S 1.58 0.92 -1.53", "S 0.00 3.70 1.58", "S 0.00 3.66 -1.53", "W 1.61 4.58 0.01", "S 3.19 3.67 1.58", "S 3.17 3.66 -1.56", "W 0.00 -3.67 0.00", "W -1.58 -0.94 0.01", "S 0.00 -1.86 1.58", "S 0.00 -1.83 -1.56", "W 1.58 -0.94 0.01", "S 3.18 -1.84 1.56", "S 3.16 -1.83 -1.56", "S -3.18 -1.84 1.56", "S -3.16 -1.83 -1.56", "W -3.19 1.85 0.01", "S -1.62 0.90 1.58", "S -1.58 0.92 -1.53"], "top_of_the_path": ["Al 0.04 0.03 0.01", "W 4.83 -0.99 0.00", "W 3.19 1.84 0.00", "S 4.76 0.89 1.56", "S 4.76 0.89 -1.56", "W -0.02 2.30 0.00", "S 1.60 0.92 1.52", "S 1.60 0.92 -1.52", "S 0.00 3.90 1.68", "S 0.00 3.90 -1.68", "W 1.56 4.68 0.00", "S 3.15 3.68 1.56", "S 3.15 3.68 -1.56", "W 0.00 -3.69 0.00", "W -1.97 -1.14 0.00", "S -0.02 -1.86 1.52", "S -0.02 -1.86 -1.52", "W 1.98 -1.17 0.00", "S 3.37 -1.95 1.68", "S 3.37 -1.95 -1.68", "S -3.37 -1.94 1.66", "S -3.37 -1.94 -1.66", "W -3.19 1.84 0.00", "S -1.62 0.91 1.52", "S -1.62 0.91 -1.52"]}, "run_times": ["relaxation with r²SCAN+rVV10 in our DFT code (3 atoms): 5 s on 8 vCPUs (AMD EPYC).", "starting structures, relaxed by the learned potential PET-MAD-S 1.6 (81 atoms): 47 s on 4 vCPUs (AMD EPYC).", "r²SCAN+rVV10 relaxations in our DFT code, with searches for lower electronic states, 9 runs (81 to 82 atoms): 42 to 308 s each on 16 vCPUs (AMD EPYC).", "a search for resting places and paths, by the learned potential PET-MAD-S 1.6 (82 atoms): 1,195 s on 8 vCPUs (AMD EPYC).", "r²SCAN+rVV10 climbing elastic band in our DFT code, with a search for lower electronic states at its top, 3 runs (82 atoms): 588 to 1,432 s each on 16 vCPUs (AMD EPYC).", "single points in our DFT code, with searches for lower electronic states, by r²SCAN+rVV10, rev-vdW-DF2, RPBE, 4 runs (1 to 82 atoms): 78 to 548 s each on 16 vCPUs (AMD EPYC).", "HSE06+rVV10 single point in our DFT code, started from r²SCAN+rVV10's, with searches for lower electronic states, 4 runs (1 to 82 atoms): 22 to 51 s each on one H200.", "single points in our DFT code, with searches for lower electronic states, by r²SCAN+rVV10 (81 atoms): 115 s on 16 vCPUs (AMD EPYC).", "r²SCAN+rVV10 relaxation of the solid metal in our DFT code (1 atoms): 9 s on 8 vCPUs (AMD EPYC)."]}